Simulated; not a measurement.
{"formula": "Bi3InTe6", "space_group": "R3m", "property": "a calculation that gave no result", "of": {"calculation": "a switching path"}, "method": {"name": "a switching path, for the crystal as relaxed in r²SCAN+rVV10", "program": "The DFT code for the ground state"}, "notes": ["The remaining notes are on the crystal's structure and ground state.", "Without spin–orbit coupling, the gap in r²SCAN+rVV10 of a compound of Pb, Bi or Po can be far wider than the real one, as it is in PbTe and Bi₂Te₃.", "With spin–orbit coupling a gap in r²SCAN+rVV10 is usually too narrow, so it needn't be nearer the real one than the gap without."], "structure": {"cell": {"a": 4.355, "c": 62.169}, "sites": [["Bi", "3a", 0, 0, 0], ["Bi", "3a", 0, 0, 0.1032], ["Bi", "3a", 0, 0, 0.5028], ["In", "3a", 0, 0, 0.6027], ["Te", "3a", 0, 0, 0.1972], ["Te", "3a", 0, 0, 0.3001], ["Te", "3a", 0, 0, 0.4086], ["Te", "3a", 0, 0, 0.6944], ["Te", "3a", 0, 0, 0.8028], ["Te", "3a", 0, 0, 0.9127]], "relaxed_in": "r²SCAN+rVV10", "starting_structure": "a calculated one, made by putting other elements into a structure from the Materials Project or the Crystallography Open Database and relaxing it with the learned potential PET-OMat"}, "ground_state": {"method": "r²SCAN+rVV10", "program": "dft", "energy_above_hull_meV_per_atom": 11, "magnetic_order": "none"}, "notes_on_the_results": {"notes": ["The polarisation would be the change from a reference, a non-polar structure halfway to the reversed crystal, and each one that DFT was given couldn't be relaxed, or changed too far as it relaxed. The search found only far references, which take a large shear, or a shift of over 1.2 Å for some atom or 0.56 Å as a root mean square. A real crystal may well not switch by so long a route. Of three far references that were found, DFT was given only the nearest two."]}, "run_times": {"this_calculation": ["The learned potential PET-OMat, screening of polarisation-switching paths (10 atoms, 3 paths): 24 s on 4 vCPUs (AMD EPYC).", "r²SCAN+rVV10 relaxation, 5 runs (10 atoms): from 20 s (308 k-points, 4 steps) to 89 s (70 k-points, 19 steps) on 16 vCPUs, summing to 3.9 min.", "r²SCAN+rVV10 single point (10 atoms, 252 k-points): 20 s on 16 vCPUs (Intel Xeon).", "Together these used 70 vCPU-minutes."]}}